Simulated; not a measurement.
{"step": "AlH(CH3)2Cl* → Al(CH3)2Cl* + H*", "face": "Al₃Ti(110)", "about": "Part of a network of reactions for the thermal atomic layer deposition of Al3Ti on itself. The slab was cut from the crystal at rev-vdW-DF2's lattice (a = 3.833, c = 8.610 Å), and is 8.1 Å thick, with its lowest 57% of atoms held and Al outermost. In rev-vdW-DF2 it had the lowest surface energy of 23 endings of 9 low-index faces that aren't polar, each in its smallest cell, at chemical potentials midway between those of the film's equilibria with its two neighbouring solids. In rev-vdW-DF2's tests of this slab with Cl, CO and an adatom, a finer k-mesh than the energies' moved an energy of adsorption by up to 0.03 eV (1.9%), a wider cell (where the site was the same) by 0.007 eV (0.5%), and more held layers by 0.07 eV (4.5%), where the percentages are of those energies' mean size.", "method": "Plane-wave PAW DFT in our DFT code. rev-vdW-DF2 made the structures and vibrations, from starts that learned potentials proposed, and r²SCAN+rVV10, optB88-vdW and RPBE are single points on those structures. optB88-vdW is close kin to rev-vdW-DF2, so their agreement shows little, and RPBE has no dispersion, so it binds large fragments too weakly. A star marks what is adsorbed. Each fragment is alone in its cell on a clean face, where a film that grows is crowded and rough. Energies are electronic, with no zero-point energy unless they say so. The slab is Al66Ti18, with its lowest 48 atoms held, in a cell of 1.40 nm² by 27.5 Å, with a dipole correction. Its k-mesh is 2×2 shifted for structures and 3×3 shifted for energies, which are extrapolated from a Gaussian smearing of 0.2 eV. Each energy had a search for lower electronic states. rev-vdW-DF2's also tested for a magnet, and the other methods have spin only where it found one. Wavenumbers are with the slab held still, so by the reduced mass the stretch of a bond to one of its atoms is too low, by up to about half where that atom is much the lighter. Reactants and products are each at their lowest found, and apart, from runs that aren't among those timed here. For a metal complex that any cycle doses, a whole silane, H2, O2, O3 and N2O, that is only among the forms in which it lands from the gas. Atoms count as bonded within 1.22 times the sum of their covalent radii plus 0.1 Å, and hollows of different stacking aren't told apart.", "search": "The learned potential PET-MAD began 18 scans and 40 guesses with the bonds half made, and refined the lowest, which it also tried at 24 other places. Another learned potential climbed from 32 copies of the lowest tops. DFT tried 2 of the lowest paths, and a lower one may exist. Moves between sites and conformers are taken to be faster than the step. One calculator jumped between all these structures, which is the likely cause of any warning on its trajectory's energy.", "known_errors": ["Against 15 barriers of small molecules on Ru, Rh, Ir and NiAl, derived from measurements (three are those of functionals that match molecular beams, one of them RPBE), the mean absolute error was 0.41 eV (46% of the mean size) in rev-vdW-DF2, 0.50 (55%) in r²SCAN+rVV10, 0.35 (39%) in optB88-vdW and 0.16 (18%) in RPBE. On average rev-vdW-DF2 put the 7 from the gas 0.56 eV (77%) too low, the 5 splittings on the surface 0.29 eV (31%) too low and the 3 recombinations 0.28 eV (22%) too high. In rev-vdW-DF2, 29 differences between them of over 0.2 eV (0.87 on average) were 58% off, and 86% had the right sign. So rev-vdW-DF2 missed our pass mark (0.2 eV and 25%, with differences under 50% off and 85% right in sign). RPBE met it. Trends between faces are barely tested. No measured case had a halogen, a precursor or a large ligand, or was on Mo or a silicide.", "In all 26 whole reactions that were checked against tabulated enthalpies (of metal halides, carbonyls and RuO₄), all four methods put the way from the gaseous precursor to the film too far uphill, by a mean 1.6 to 1.9 eV a molecule (47% to 57% of the mean size). Their spread doesn't show this error, and how it's shared among the steps is unknown.", "A random 162 steps were searched again on PET-MAD alone, about three times as hard and from another seed. In rev-vdW-DF2 its top was over 0.1 eV lower (about 14% of a typical barrier) in 24, and that much higher in 11. Only 10 of the lower ones were converged saddles that lead to the products, and those were at most 0.5 eV lower.", "As a test of the program alone, VASP made r²SCAN+rVV10 single points on the same structures for 1099 steps of smaller fragments without spin. Its barriers differed from our DFT code's by a mean 0.004 eV (0.6% of their mean size), and by at most 0.03."], "outcome": "In DFT a rough band between a minimum of the reactants and one of the products showed no saddle above both, so the top is the highest minimum on it.", "top_above_the_reactants_eV": {"rev-vdW-DF2": 0.05, "r²SCAN+rVV10": 0.06, "optB88-vdW": 0.09, "RPBE": 0.04, "range": "0.05 eV, of values near zero (0.04 eV without RPBE)"}, "reaction_energy_eV": {"rev-vdW-DF2": 0.18, "r²SCAN+rVV10": 0.28, "optB88-vdW": 0.19, "RPBE": 0.15, "range": "0.13 eV, 65% of their mean size (0.10 eV without RPBE)", "signs": "agree"}, "rates": {"about": "By transition-state theory, at kT/h over the highest in free energy of the top and the two sides, with no tunnelling, diffusion or count of equivalent paths. Where two fragments meet, a constant is per site, and is to be multiplied by both coverages. The adsorbate's atoms vibrate harmonically on a rigid slab, with imaginary modes and those under 50 cm⁻¹ raised to that, which understates the entropy of what is loosely bound.", "°C": [200, 300, 400], "forward": {"rev-vdW-DF2_zero_point_change_to_the_top_eV": -0.03, "rev-vdW-DF2_prefactor_over_the_top_at_300_°C_per_s": "1.4e+13", "log10_rate_constant_per_s": {"rev-vdW-DF2": [12.0, 12.4, 12.7], "r²SCAN+rVV10": [10.9, 11.5, 11.9], "optB88-vdW": [11.8, 12.3, 12.6], "RPBE": [12.3, 12.7, 12.9], "range": [1.4, 1.2, 1.0], "range_without_RPBE": [1.1, 0.9, 0.8]}}, "backward": "In every method its free energy only falls, so it's at the theory's ceiling of kT/h, about 1e13 per s."}, "in_rev-vdW-DF2": {"apart": {"AlH(CH3)2Cl*": "Al to 2 Al and 1 Ti; C to 1 Al; Cl to 1 Al; H to 1 Al and 1 Ti", "Al(CH3)2Cl*": "Al to 4 Al and 1 Ti; Cl to 2 Al", "H*": "H to 2 Al and 1 Ti"}, "along_the_path": {"before": {"eV_against_the_top_on_the_structures_mesh": -0.02, "parting_Al1–H11_Å": 1.92, "bonded": "Al to 2 Al and 1 Ti; C to 1 Al; Cl to 1 Al; H to 1 Al and 1 Ti"}, "top": {"eV_against_the_top_on_the_structures_mesh": 0.0, "parting_Al1–H11_Å": 2.28, "bonded": "Al to 2 Al and 1 Ti; C to 1 Al; Cl to 1 Al; H to 1 Al and 1 Ti"}, "after": {"eV_against_the_top_on_the_structures_mesh": 0.0, "parting_Al1–H11_Å": 2.28, "bonded": "Al to 2 Al and 1 Ti; C to 1 Al; Cl to 1 Al; H to 1 Al and 1 Ti"}}, "at_the_top": {"bonds_to_the_slab_Å": {"Al1–Al(s)": [2.59, 2.96], "Al1–Ti(s)": [2.84], "C6–Al(s)": [2.2], "Cl10–Al(s)": [2.39], "H11–Ti(s)": [1.86], "H11–Al(s)": [1.93]}, "own_bonds_Å": {"Al1–C2": 1.97, "Al1–C6": 2.22, "Al1–Cl10": 2.38}, "bader_charge_e": -1.77, "bader_charges_e": {"Al1": 1.51, "C2": -0.71, "C6": -0.88, "Cl10": -0.87}, "work_function_eV": {"clean": 4.3, "with_it": 4.29}, "d_band_centre_of_the_bonded_atoms_when_clean_eV": 1.23, "largest_move_of_a_slab_atom_Å": 0.15, "wavenumbers_cm-1": "52 78 84 113 130 141 156 174 203 254 271 285 316 382 555 610 632 637 651 667 1177 1199 1287 1380 1384 1396 1398 2907 2914 2961 2988 2991 2997", "structure_Å": "Al1 0.00 0.00 1.60; C2 -0.33 1.30 3.04; H3 0.42 2.12 3.03; H4 -1.32 1.77 2.97; H5 -0.26 0.81 4.03; C6 -1.29 -1.66 2.30; H7 -2.28 -1.24 2.55; H8 -0.64 -1.54 3.19; H9 -1.41 -2.75 2.23; Cl10 1.92 -1.19 2.37; H11 1.61 0.72 0.15; Ti(s) 0.36 0.39 -1.19; Al(s) -1.09 -1.83 0.12; Al(s) 1.75 -1.83 0.07; Al(s) 1.67 2.64 -0.04"}}, "notes": ["Another path has a saddle in rev-vdW-DF2, at +0.36 eV from this top.", "In rev-vdW-DF2, r²SCAN+rVV10, optB88-vdW, RPBE the top lies below the reactants or the products, so the barrier is only the rise to the higher of those."], "run_times": ["a search for a fragment's poses with the learned potential PET-MAD (95 atoms): 455 s on 16 vCPUs (AMD EPYC).", "a search for a step's saddles with the learned potential PET-MAD (95 atoms): 1,618 s on 16 vCPUs (AMD EPYC).", "rev-vdW-DF2 search for a saddle and its ends in our DFT code, with the learned potential PET-MAD choosing the steps (95 atoms): 1,042 s on 16 vCPUs (Intel Xeon).", "rev-vdW-DF2 relaxation of a slab in our DFT code (84 atoms): 22 s on 16 vCPUs (AMD EPYC).", "rev-vdW-DF2 single point on a slab in our DFT code, with a search for lower electronic states, 3 runs (84 to 95 atoms): 15 to 459 s each on 16 vCPUs (AMD EPYC, Intel Xeon).", "r²SCAN+rVV10 single point on a slab in our DFT code, with a search for lower electronic states, 2 runs (84 to 95 atoms): 85 to 182 s each on 16 vCPUs (AMD EPYC).", "optB88-vdW single point on a slab in our DFT code, with a search for lower electronic states, 2 runs (84 to 95 atoms): 29 to 45 s each on 16 vCPUs (AMD EPYC).", "RPBE single point on a slab in our DFT code, with a search for lower electronic states, 2 runs (84 to 95 atoms): 21 to 117 s each on 16 vCPUs (AMD EPYC, Intel Xeon).", "searches for saddles and their ends with a learned potential, and not DFT (95 atoms): 9 s on one shared H100.", "rev-vdW-DF2 force constants of an adsorbate by finite differences in our DFT code, 2 runs (95 atoms): 429 to 1,064 s each on 16 vCPUs (AMD EPYC, Intel Xeon)."]}